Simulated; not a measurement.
{"title": "On amorphous SiO₂ with 4.1 F per nm², GaCl₃ hands one Cl to one Si atom, and leaves with one of the surface's halogen atoms", "sort": "barrier of a ligand exchange", "process": "A model of a step in thermal atomic layer etching. Materials and reagents are varied systematically, so this pair needn't be a known or workable etch.", "equation": "F* + GaCl₃ → Cl* + GaFCl₂", "notation": "A star marks what is bound to the surface. Each gas is the one written molecule, though some would condense or form dimers, as those of Al and Ga do strongly.", "surface": "amorphous SiO₂ with 4.1 F per nm². The reacting atom is one of the top Si atoms, chosen for its bonds to F. It starts with 3 O and 1 F as neighbours, of which 1 F is terminal. Only paths that hand the ligand to that atom were searched.", "series": [{"series": "On fluorides and fluorinated surfaces, GaCl₃ hands one Cl to a metal atom, and leaves with one of the surface's halogen atoms", "what_changes": "the surface", "here": "amorphous SiO₂ with 4.1 F per nm²"}, {"series": "On amorphous SiO₂ with 4.1 F per nm², a reagent hands one Cl to one Si atom, and leaves with one of the surface's halogen atoms", "what_changes": "the reagent", "here": "GaCl₃"}, {"series": "On amorphous SiO₂ with 4.1 F per nm², MCl₃ hands one Cl to one Si atom, and leaves with one of the surface's halogen atoms", "what_changes": "the central atom M", "here": "Ga"}, {"series": "On amorphous SiO₂ with 4.1 F per nm², GaL₃ hands one L to one Si atom, and leaves with one of the surface's halogen atoms", "what_changes": "the ligand L", "here": "Cl"}], "method": {"slab": "The slab was cut from a glass that the learned potential PET-MAD-S 1.6 quenched from the melt, and that r²SCAN+rVV10 relaxed to zero stress. Its lower part is held, and the cut bonds there are capped with H or OH. That potential chose which silanols to condense, and annealed the top, and r²SCAN+rVV10 then chose among several forms. F took the place of every silanol's OH, and one Si bears two. A search with that potential then led to a lower form of its top, which DFT confirmed and relaxed. For this record DFT relaxed all but the 43 held atoms of the slab's 95 (Si₂₉H₆O₅₄F₆), in a periodic cell of 12.05 by 12.04 Å at 91° (1.45 nm²) that is 27.5 Å high.", "dft": "Plane-wave PAW DFT, with a cutoff of 570 eV (around which the plane waves fade out), the Γ point alone, Gaussian smearing of 0.02 eV and a dipole correction. Each gas is one molecule in a box, at the same cutoff. Structures were converged on r²SCAN+rVV10's own forces, to 0.03 eV/Å unless a doubt says otherwise, by our optimiser, in which a learned potential only chooses the next point. Each energy is then a single point with a search for lower electronic states, magnetic ones included. The values in HSE06-D3(BJ), rev-vdW-DF2, RPBE and ωB97M-V are such single points on r²SCAN+rVV10's structures, and not those methods' own minima or saddles. RPBE has no dispersion term, so can put a state that dispersion binds, as it does a large adsorbed molecule, far too high.", "search": "Paths were searched with the potential PET-MAD (PET-MAD-S 1.6, learned from r²SCAN without spin), with D3(BJ) added. From 3 choices of reacting atoms it relaxed 224 poses with the bonds half made, tried to climb from 37 of them to saddles, and drove the bonds from 20 other starts, and found 37 paths, repeats included. 3 of the lowest paths were then tried in DFT. The record gives one that runs downhill from the gas if there is one, and otherwise the lowest, preferring those without side reactions. Each saddle has a negative curvature in DFT, and was followed down on both sides. A lower path, or another reaction altogether, may exist. Any barrier between the gas and the path's start wasn't searched for in DFT. Where a path's products lie above its saddle, it was ranked mostly by their energy in the potential. The potential also searched for deeper bound states, from about 30 starts in which the ligand had already passed. By the potential, none was deep enough for its rise to the products to exceed the path's largest.", "clusters": "A value “on a cluster” is the slab's in ωB97M-V, plus the named method's less ωB97M-V's on H9Cl3FGaO4Si3, which is cut from each structure around the reacting atoms, with H on its 9 cut bonds. A gas is its own cluster. Those runs are the DFT code's, all-electron and scalar-relativistic, with the functionals in x2c-TZVPPall with added diffuse functions, and with no counterpoise correction. CCSD(T) is on restricted Hartree–Fock orbitals, with a frozen core and frozen natural orbitals, in x2c-TZVPPall, and MP2 adds the step to x2c-QZVPPall with diffuse functions, without extrapolating. Whatever the cluster leaves out, such as most of a molecule's binding by dispersion, stays the hybrid's. As a test of the cut, the change from r²SCAN+rVV10 to ωB97M-V in the barrier differs by 0.02 eV between cluster and slab, or 1% of that value.", "zero_point_terms": "They are harmonic, from the vibrations of 9 atoms at and around the reacting bonds, with all the others held.", "warnings": "The optimiser's points go through the program's interface for dynamics, which can warn of a trajectory's energy whenever the search jumps to an unrelated structure. A real change of electronic state at a given structure shows against its single point, and is then listed as a doubt."}, "known_errors": ["This sort missed our check against the temperatures at which chlorosilanes begin to exchange Cl for F on fluoride powders, which tests only an order. Over 14 cases, the path's highest point over the free reagent in r²SCAN+rVV10 put 16 of 22 like pairs (73%) in the measured order, where the mark was 75% and chance gives 50%. No other reagent or sort of surface was tested. Si(CH₃)₄, which doesn't react, lay above SiCl₄ on 5 of the 5 fluorides that have both values, where the mark was 5 of 6. No single step's measured barrier was found.", "A search with twice the effort and another seed led DFT to a highest saddle or a product over 0.1 eV lower in 8 of 28 repeated cases (by up to 1.19 eV), and to another sort of outcome in 3. On bare oxides alone, it found a lower one in 4 of 7. A finer k-mesh changed 14 cases' energies by 0.003 eV on average (0.4% of their mean size), and by at most 0.01.", "Molecules and crystals passed our check of the changes between like cases, against measured or tabulated enthalpies, which include the vibrations that these energies lack. r²SCAN+rVV10's mean errors, with their shares of the enthalpies' mean size, were 0.17 eV (5%) for 19 sublimations of halides, 0.10 eV (9%) for 13 gaseous dimers and adducts, 0.31 eV (33%) for 9 gas reactions that each exchange two to four F for Cl (half of it from InF₃ alone) and 0.33 eV (35%) for 4 reactions that form gaseous acetylacetonates. In the first two groups its values mostly lie above the enthalpies. On r²SCAN+rVV10's structures the four shares were 4, 8, 50 and 52% in HSE06-D3(BJ); 11, 10, 39 and 46% in rev-vdW-DF2; 43, 42, 41 and 53% in RPBE; 4, 5, 35 and 24% in ωB97M-V.", "Energies are electronic ones, extrapolated to no smearing, with no zero-point, thermal or entropy terms and no spin–orbit coupling. They hold for this slab and coverage, and the slab's size wasn't varied for this case."], "reacting_bonds": {"site_and_mechanism": "Ga goes to a terminal F of the same Si atom", "bonds_to_form": ["Cl98–Si75", "Ga96–F90"], "bonds_to_break": ["Ga96–Cl98"], "bonds_free_to_break_or_stay": ["F90–Si75"]}, "outcome": "Two saddles were found on the path. The step's largest rise is from the path's start to the products apart.", "values": [{"quantity": "barrier", "definition": "The energy of saddle 1 less that of the path's start. It's the path's largest rise from a minimum to a later saddle.", "eV": {"r²SCAN+rVV10": 1.23, "CCSD(T) on a cluster": 1.36, "HSE06-D3(BJ)": 1.28, "rev-vdW-DF2": 1.19, "RPBE": 1.15, "ωB97M-V": 1.28}, "agreement": "The slab's 4 methods with dispersion span 0.09 eV, or 7% of r²SCAN+rVV10's value.", "zero_point_term_to_add_eV": {"r²SCAN+rVV10": -0.01}}, {"quantity": "saddle's energy from the gas", "definition": "The energy of saddle 1 less that of the reactants apart. It's negative where the saddle lies below the gas's level.", "eV": {"r²SCAN+rVV10": 0.53, "CCSD(T) on a cluster": 0.72, "HSE06-D3(BJ)": 0.54, "rev-vdW-DF2": 0.66, "RPBE": 1.37, "ωB97M-V": 0.57}, "agreement": "The slab's 4 methods with dispersion agree on the sign, and span 0.13 eV, or 25% of r²SCAN+rVV10's value. RPBE, without dispersion, has the same sign as r²SCAN+rVV10.", "zero_point_term_to_add_eV": {"r²SCAN+rVV10": 0.0}}, {"quantity": "reverse barrier", "definition": "The energy of saddle 1 less that of the path's end. It's the largest such rise on the way back from the path's end.", "eV": {"r²SCAN+rVV10": 0.64, "CCSD(T) on a cluster": 0.76, "HSE06-D3(BJ)": 0.61, "rev-vdW-DF2": 0.48, "RPBE": -0.16, "ωB97M-V": 0.68}, "agreement": "The slab's 4 methods with dispersion span 0.20 eV, or 31% of r²SCAN+rVV10's value. RPBE, without dispersion, has the opposite sign to r²SCAN+rVV10.", "zero_point_term_to_add_eV": {"r²SCAN+rVV10": -0.01}}, {"quantity": "largest rise", "definition": "Each method's own largest rise from one state to a later one, between the reactants and the products, among the states that it calculated. In r²SCAN+rVV10 it's from the path's start to the products apart.", "eV": {"r²SCAN+rVV10": 1.62, "CCSD(T) on a cluster": 1.61, "HSE06-D3(BJ)": 1.64, "rev-vdW-DF2": 1.4, "RPBE": 1.53, "ωB97M-V": 1.62}, "agreement": "The slab's 4 methods with dispersion span 0.24 eV, or 15% of r²SCAN+rVV10's value.", "zero_point_term_to_add_eV": {"r²SCAN+rVV10": -0.03}}, {"quantity": "adsorption energy", "definition": "The energy of the path's start less that of the reactants apart. It's negative where the gas binds, before it reacts. Only places near the reacting sites were searched.", "eV": {"r²SCAN+rVV10": -0.69, "CCSD(T) on a cluster": -0.64, "HSE06-D3(BJ)": -0.75, "rev-vdW-DF2": -0.53, "RPBE": 0.22, "ωB97M-V": -0.71}, "agreement": "The slab's 4 methods with dispersion agree on the sign, and span 0.22 eV, or 32% of r²SCAN+rVV10's value. RPBE, without dispersion, has the opposite sign to r²SCAN+rVV10.", "zero_point_term_to_add_eV": {"r²SCAN+rVV10": 0.01}}, {"quantity": "reaction energy", "definition": "The energy of the products apart less that of the reactants apart. It's negative where the step releases energy. The surface after was relaxed from this path's end, and may not be in its lowest form.", "eV": {"r²SCAN+rVV10": 0.92, "CCSD(T) on a cluster": 0.96, "HSE06-D3(BJ)": 0.89, "rev-vdW-DF2": 0.86, "RPBE": 0.85, "ωB97M-V": 0.91}, "agreement": "The slab's 4 methods with dispersion agree on the sign, and span 0.06 eV, or 7% of r²SCAN+rVV10's value. RPBE, without dispersion, has the same sign as r²SCAN+rVV10.", "zero_point_term_to_add_eV": {"r²SCAN+rVV10": -0.02}}, {"quantity": "reaction energy before anything leaves", "definition": "The energy of the path's end less that of the reactants apart.", "eV": {"r²SCAN+rVV10": -0.11, "CCSD(T) on a cluster": -0.04, "HSE06-D3(BJ)": -0.07, "rev-vdW-DF2": 0.18, "RPBE": 1.53, "ωB97M-V": -0.11}, "agreement": "The slab's 4 methods with dispersion disagree on the sign, and span 0.29 eV, at least twice the size of r²SCAN+rVV10's value. RPBE, without dispersion, has the opposite sign to r²SCAN+rVV10.", "zero_point_term_to_add_eV": {"r²SCAN+rVV10": 0.02}}, {"quantity": "desorption energy of what leaves", "definition": "The energy of the products apart less that of the path's end. It includes the surface's relaxation afterwards, and no barrier to it was searched for.", "eV": {"r²SCAN+rVV10": 1.03, "CCSD(T) on a cluster": 1.0, "HSE06-D3(BJ)": 0.96, "rev-vdW-DF2": 0.69, "RPBE": -0.68, "ωB97M-V": 1.02}, "agreement": "The slab's 4 methods with dispersion agree on the sign, and span 0.34 eV, or 33% of r²SCAN+rVV10's value. RPBE, without dispersion, has the opposite sign to r²SCAN+rVV10.", "zero_point_term_to_add_eV": {"r²SCAN+rVV10": -0.04}}], "rate_constants": {"about": "log₁₀ of rates in s⁻¹ over one saddle at one site, by harmonic transition-state theory. Each takes its method's energies, and r²SCAN+rVV10's quantum vibrations of the atoms that the zero-point terms cover, with those under 50 cm⁻¹ raised to that. The spread is that of the methods with dispersion. It isn't the whole error, since tunnelling, other paths, anharmonic motion and the other atoms' entropy are left out. None is given where a barrier is too low for the theory, or from a molecule that the method binds by under 3kT. They haven't been checked against measurements, and aren't rates of growth or etching.", "tables": [{"of": "From the gas over saddle 1. It's for a free site and an ideal gas at 1 Torr, and holds while adsorbed molecules mostly desorb again. None is given where they would mostly fill the site. The products lie above this saddle, so the whole step can be far slower.", "rates": [{"celsius": 150, "log10_per_second": {"r²SCAN+rVV10": -6.5, "CCSD(T) on a cluster": -8.7, "HSE06-D3(BJ)": -6.5, "rev-vdW-DF2": -8.0, "RPBE": -16.4, "ωB97M-V": -6.9}, "spread_in_decades": 2.2}, {"celsius": 250, "log10_per_second": {"r²SCAN+rVV10": -5.1, "CCSD(T) on a cluster": -6.9, "HSE06-D3(BJ)": -5.1, "rev-vdW-DF2": -6.3, "RPBE": -13.1, "ωB97M-V": -5.5}, "spread_in_decades": 1.8}, {"celsius": 350, "log10_per_second": {"r²SCAN+rVV10": -4.1, "CCSD(T) on a cluster": -5.6, "HSE06-D3(BJ)": -4.2, "rev-vdW-DF2": -5.2, "RPBE": -10.9, "ωB97M-V": -4.5}, "spread_in_decades": 1.5}]}, {"of": "From the path's start over saddle 1. The molecule can desorb instead, so this doesn't rank gases by how readily they react. The products lie above this saddle, so the whole step can be far slower.", "rates": [{"celsius": 150, "log10_per_second": {"r²SCAN+rVV10": -2.7, "CCSD(T) on a cluster": -4.3, "HSE06-D3(BJ)": -3.4, "rev-vdW-DF2": -2.4, "RPBE": null, "ωB97M-V": -3.4}, "spread_in_decades": 1.9}, {"celsius": 250, "log10_per_second": {"r²SCAN+rVV10": 0.0, "CCSD(T) on a cluster": -1.3, "HSE06-D3(BJ)": -0.5, "rev-vdW-DF2": 0.3, "RPBE": null, "ωB97M-V": -0.5}, "spread_in_decades": 1.6}, {"celsius": 350, "log10_per_second": {"r²SCAN+rVV10": 1.9, "CCSD(T) on a cluster": 0.8, "HSE06-D3(BJ)": 1.4, "rev-vdW-DF2": 2.2, "RPBE": null, "ωB97M-V": 1.5}, "spread_in_decades": 1.4}]}, {"of": "Backwards from the path's end over saddle 1. The molecule can desorb instead, so this doesn't rank gases by how readily they react.", "rates": [{"celsius": 150, "log10_per_second": {"r²SCAN+rVV10": 5.0, "CCSD(T) on a cluster": 3.6, "HSE06-D3(BJ)": 5.4, "rev-vdW-DF2": 6.9, "RPBE": null, "ωB97M-V": 4.5}, "spread_in_decades": 3.3}, {"celsius": 250, "log10_per_second": {"r²SCAN+rVV10": 6.4, "CCSD(T) on a cluster": 5.3, "HSE06-D3(BJ)": 6.8, "rev-vdW-DF2": 8.0, "RPBE": null, "ωB97M-V": 6.0}, "spread_in_decades": 2.7}, {"celsius": 350, "log10_per_second": {"r²SCAN+rVV10": 7.4, "CCSD(T) on a cluster": 6.5, "HSE06-D3(BJ)": 7.7, "rev-vdW-DF2": 8.7, "RPBE": null, "ωB97M-V": 7.1}, "spread_in_decades": 2.2}]}]}, "states": {"about": "All of these are r²SCAN+rVV10's, unless a key names another method. An atom's number is its place in the cell, and a bonded neighbour is any atom within about 1.3 times the sum of the covalent radii, which at a saddle can be a mere contact. Energies count from the surface before the step, with any arriving gas far away. An imaginary wavenumber is from DFT's curvature along a direction that the optimiser's model gave, so its size is a lower limit. A slab's gap and edges are those of the whole thin slab at its k-points, surface states and underside included, so they aren't the material's own. Where a molecule has no bound empty level, its LUMO is a state of its box. The dipole is the whole cell's, and is positive where its positive end is on top.", "in_order": [{"state": "the surface before the step", "is": "a minimum", "lengths_Å": {"F90–Si75": 1.56}, "bonded_neighbours_Å": {"Si75": "F90 1.56, O89 1.61, O80 1.61, O73 1.61", "F90": "Si75 1.56"}, "bader_charges_e": {"Si75": 3.37, "F90": -0.85}, "gap_eV": {"r²SCAN+rVV10": 6.57, "HSE06-D3(BJ)": 7.71}, "band_edges_from_the_vacuum_eV": {"r²SCAN+rVV10": {"highest_filled": -9.01, "lowest_empty": -2.44}, "HSE06-D3(BJ)": {"highest_filled": -9.99, "lowest_empty": -2.28}}, "dipole_e_Å": -1.03}, {"state": "the arriving gas", "is": "a molecule of GaCl₃", "lengths_Å": {"Ga96–Cl98": 2.1}, "bonded_neighbours_Å": {"Ga96": "Cl99 2.10, Cl98 2.10, Cl97 2.10", "Cl98": "Ga96 2.10"}, "bader_charges_e": {"Ga96": 1.61, "Cl98": -0.54}, "homo_lumo_gap_eV": {"r²SCAN+rVV10": 5.66, "HSE06-D3(BJ)": 6.6}}, {"state": "the path's start", "is": "a minimum", "energy_eV": -0.69, "lengths_Å": {"Cl98–Si75": 4.11, "Ga96–F90": 2.32, "Ga96–Cl98": 2.12, "F90–Si75": 1.61}, "bonded_neighbours_Å": {"Si75": "O89 1.59, O73 1.60, O80 1.61, F90 1.61", "F90": "Si75 1.61, Ga96 2.32", "Ga96": "Cl99 2.10, Cl98 2.12, Cl97 2.13, F90 2.32", "Cl98": "Ga96 2.12"}, "bader_charges_e": {"Si75": 3.37, "F90": -0.86, "Ga96": 1.67, "Cl98": -0.55, "sum over the atoms from the gas": 0.01}, "gap_eV": {"r²SCAN+rVV10": 5.63, "HSE06-D3(BJ)": 6.57}, "dipole_e_Å": -1.04}, {"state": "saddle 1", "is": "a saddle", "energy_eV": 0.53, "lengths_Å": {"Cl98–Si75": 2.38, "Ga96–F90": 1.94, "Ga96–Cl98": 2.26, "F90–Si75": 1.8}, "angles_deg": {"Ga96–Cl98–Si75": 86, "F90–Si75–Cl98": 77, "Cl98–Ga96–F90": 77, "Si75–F90–Ga96": 116}, "imaginary_wavenumber_per_cm": 52, "bonded_neighbours_Å": {"Si75": "O89 1.61, O73 1.63, O80 1.64, F90 1.80, Cl98 2.38", "F90": "Si75 1.80, Ga96 1.94", "Ga96": "F90 1.94, Cl99 2.09, Cl97 2.11, Cl98 2.26", "Cl98": "Ga96 2.26, Si75 2.38"}, "bader_charges_e": {"Si75": 3.32, "F90": -0.84, "Ga96": 1.73, "Cl98": -0.62}, "gap_eV": {"r²SCAN+rVV10": 5.89, "HSE06-D3(BJ)": 6.85}, "dipole_e_Å": -0.78}, {"state": "intermediate 1", "is": "a minimum", "energy_eV": 0.07, "lengths_Å": {"Cl98–Si75": 2.08, "Ga96–F90": 1.76, "Ga96–Cl98": 2.58, "F90–Si75": 3.02}}, {"state": "saddle 2", "is": "a saddle", "energy_eV": 0.31, "lengths_Å": {"Cl98–Si75": 2.02, "Ga96–F90": 1.74, "Ga96–Cl98": 3.75, "F90–Si75": 4.45}, "angles_deg": {"Ga96–Cl98–Si75": 97, "F90–Si75–Cl98": 78, "Cl98–Ga96–F90": 104, "Si75–F90–Ga96": 79}, "imaginary_wavenumber_per_cm": 31, "bonded_neighbours_Å": {"Si75": "O89 1.61, O80 1.61, O73 1.62, Cl98 2.02", "F90": "Ga96 1.74", "Ga96": "F90 1.74, Cl99 2.09, Cl97 2.10", "Cl98": "Si75 2.02"}, "bader_charges_e": {"Si75": 3.3, "F90": -0.73, "Ga96": 1.77, "Cl98": -0.78}, "gap_eV": {"r²SCAN+rVV10": 5.75, "HSE06-D3(BJ)": 6.78}, "dipole_e_Å": -0.87}, {"state": "the path's end", "is": "a minimum", "energy_eV": -0.11, "lengths_Å": {"Cl98–Si75": 2.01, "Ga96–F90": 1.77, "Ga96–Cl98": 4.94, "F90–Si75": 6.01}, "bonded_neighbours_Å": {"Si75": "O89 1.61, O73 1.62, O80 1.62, Cl98 2.01", "F90": "Ga96 1.77", "Ga96": "F90 1.77, O63 2.06, Cl99 2.11, Cl97 2.12", "Cl98": "Si75 2.01"}, "bader_charges_e": {"Si75": 3.3, "F90": -0.75, "Ga96": 1.82, "Cl98": -0.77}, "gap_eV": {"r²SCAN+rVV10": 5.84, "HSE06-D3(BJ)": 6.76}, "dipole_e_Å": -0.96, "other_bonds_since_the_reactants": "O63–Ga96 formed"}, {"state": "the surface after the step", "is": "a minimum", "lengths_Å": {"Cl98–Si75": 2.01}, "bonded_neighbours_Å": {"Si75": "O89 1.61, O80 1.62, O73 1.62, Cl98 2.01", "Cl98": "Si75 2.01"}, "bader_charges_e": {"Si75": 3.3, "Cl98": -0.77}, "gap_eV": {"r²SCAN+rVV10": 6.57, "HSE06-D3(BJ)": 7.49}, "band_edges_from_the_vacuum_eV": {"r²SCAN+rVV10": {"highest_filled": -8.92, "lowest_empty": -2.35}, "HSE06-D3(BJ)": {"highest_filled": -9.68, "lowest_empty": -2.19}}, "dipole_e_Å": -0.96}, {"state": "the leaving gas", "is": "a molecule of GaCl₂F", "lengths_Å": {"Ga96–F90": 1.73}, "bonded_neighbours_Å": {"F90": "Ga96 1.73", "Ga96": "F90 1.73, Cl99 2.09, Cl97 2.09"}, "bader_charges_e": {"F90": -0.7, "Ga96": 1.76}, "homo_lumo_gap_eV": {"r²SCAN+rVV10": 5.87, "HSE06-D3(BJ)": 6.82}}]}, "structures": {"about": "Positions in Å of the reacting groups and the atoms that hold them, with the vacuum along +z. The minima and saddles are r²SCAN+rVV10's. The slab is periodic in its plane, so two bonded atoms may be printed a cell apart.", "the path's start": "O63 7.03 2.95 13.42; O73 2.81 8.60 15.17; Si75 1.74 7.45 15.48; O80 0.35 8.07 15.99; O89 1.46 6.45 14.27; F90 2.35 6.52 16.63; Ga96 3.41 4.50 16.24; Cl97 4.54 5.24 14.59; Cl98 1.68 3.36 15.79; Cl99 4.29 4.39 18.15", "saddle 1": "O63 7.02 2.95 13.42; O73 2.75 8.65 15.17; Si75 1.86 7.33 15.50; O80 0.46 8.06 15.95; O89 1.40 6.40 14.27; F90 3.39 6.41 15.70; Ga96 3.29 4.83 16.82; Cl97 2.92 3.21 15.53; Cl98 1.45 5.98 17.42; Cl99 4.84 4.90 18.23", "saddle 2": "O63 7.02 2.92 13.46; O73 2.64 8.67 15.03; Si75 1.72 7.44 15.52; O80 0.28 8.01 15.97; O89 1.52 6.37 14.34; F90 5.40 5.77 13.66; Ga96 5.46 5.01 15.22; Cl97 3.91 3.62 15.47; Cl98 2.60 6.55 17.10; Cl99 6.91 5.74 16.54", "the path's end": "O63 7.04 2.87 13.55; O73 2.70 8.58 15.10; Si75 1.74 7.37 15.56; O80 0.32 7.99 16.00; O89 1.50 6.35 14.33; F90 6.29 5.05 12.38; Ga96 6.02 4.59 14.06; Cl97 4.05 3.86 14.38; Cl98 2.56 6.38 17.10; Cl99 7.05 5.64 15.57"}, "notes_on_the_results": {"doubts": ["This is one patch of 1.5 nm² of one glass, whose sites differ from each other and from other patches'. It has strained small rings, and hollows about 5 Å deep. Its highest filled level lies at its back."]}, "run_times": ["search for a molecule's low forms with the learned potential OrbMol-v2, 2 runs (4 atoms): 10 to 20 s each on 8 vCPUs (AMD EPYC, Intel Xeon).", "search for the step's paths with the learned potential PET-MAD and D3(BJ) (99 atoms): 4,555 s on 16 vCPUs (AMD EPYC).", "r²SCAN+rVV10 relaxation, with the learned potential PET-MAD choosing the steps, 8 runs (95 to 99 atoms): 51 to 192 s each on 16 vCPUs (AMD EPYC, Intel Xeon).", "r²SCAN+rVV10 single point, with a search for lower electronic states, 13 runs (95 to 99 atoms): 45 to 173 s each on 16 vCPUs (AMD EPYC, Intel Xeon).", "r²SCAN+rVV10 relaxation of a molecule in the DFT code, with the learned potential PET-MAD choosing the steps, 3 runs (4 atoms): 20 to 40 s each on 8 vCPUs (AMD EPYC, Intel Xeon).", "r²SCAN+rVV10 single point of a molecule in the DFT code, with a search for lower electronic states, 5 runs (4 atoms): 26 to 58 s each on 8 vCPUs (AMD EPYC, Intel Xeon).", "r²SCAN+rVV10 search for saddles and their ends in the DFT code, with the learned potential PET-MAD choosing the steps (99 atoms): 834 s on 16 vCPUs (AMD EPYC).", "rev-vdW-DF2 single point of a molecule in the DFT code, with a search for lower electronic states, 4 runs (4 atoms): 16 to 26 s each on 8 vCPUs (AMD EPYC, Intel Xeon).", "RPBE single point of a molecule in the DFT code, with a search for lower electronic states, 4 runs (4 atoms): 12 to 33 s each on 8 vCPUs (AMD EPYC, Intel Xeon).", "HSE06-D3(BJ) single point of a molecule in the DFT code, with a search for lower electronic states, 4 runs (4 atoms): 27 to 70 s each on 8 vCPUs (AMD EPYC, Intel Xeon).", "ωB97M-V single point of a molecule in the DFT code, with a search for lower electronic states, 4 runs (4 atoms): 42 to 69 s each on 8 vCPUs (AMD EPYC, Intel Xeon).", "rev-vdW-DF2 single point, with a search for lower electronic states, 3 runs (95 atoms): 32 to 65 s each on 16 vCPUs (AMD EPYC).", "RPBE single point, with a search for lower electronic states, 3 runs (95 atoms): 28 to 64 s each on 16 vCPUs (AMD EPYC, Intel Xeon).", "HSE06-D3(BJ) single point, with a search for lower electronic states, 2 runs (95 atoms): 13 s each on one H200.", "ωB97M-V single point, with a search for lower electronic states, 2 runs (95 atoms): 22 to 24 s each on one H200.", "rev-vdW-DF2 single points on 5 structures in the DFT code, with a search for lower electronic states (99 atoms): 362 s on 16 vCPUs (Intel Xeon).", "RPBE single points on 5 structures in the DFT code, with a search for lower electronic states (99 atoms): 110 s on 16 vCPUs (AMD EPYC).", "HSE06-D3(BJ) single points on 5 structures in the DFT code, with a search for lower electronic states (99 atoms): 93 s on one H100.", "ωB97M-V single points on 5 structures in the DFT code, with a search for lower electronic states (99 atoms): 132 s on one H100.", "r²SCAN+rVV10 force constants by finite differences in the DFT code, 6 runs (95 to 99 atoms): 189 to 876 s each on 16 vCPUs (AMD EPYC, Intel Xeon).", "r²SCAN+rVV10 force constants by finite differences in the DFT code, 2 runs (4 atoms): 115 to 254 s each on 8 vCPUs (AMD EPYC, Intel Xeon).", "search for bound states with the learned potential PET-MAD and D3(BJ) (99 atoms): 400 s on 16 vCPUs (AMD EPYC).", "search for low forms with the learned potential PET-MAD and D3(BJ) (95 atoms): 920 s on 16 vCPUs (Intel Xeon).", "HSE06-D3(BJ) single point, with a search for lower electronic states (95 atoms): 477 s on 16 vCPUs (Intel Xeon).", "ωB97M-V single point, with a search for lower electronic states (95 atoms): 462 s on 16 vCPUs (AMD EPYC).", "r²SCAN+rVV10 relaxation of a molecule in the DFT code, with the learned potential OrbMol-v2 choosing the steps, 2 runs (4 atoms): 14 to 19 s each on 16 vCPUs (AMD EPYC).", "single points of a molecule or a capped cluster in HSE06-D3(BJ), ωB97M-V, r²SCAN+rVV10, in a triple-zeta basis, in the DFT code, 8 runs (4 to 21 atoms): 7 to 77 s each on 8 vCPUs (AMD EPYC, Intel Xeon).", "CCSD(T) of a molecule or a capped cluster in a triple-zeta basis, with MP2 in a quadruple-zeta one, in the DFT code, 2 runs (17 atoms): 54 to 75 s each on 16 vCPUs (Intel Xeon).", "CCSD(T) of a molecule or a capped cluster in a triple-zeta basis, with MP2 in a quadruple-zeta one, in the DFT code, 2 runs (4 atoms): 10 to 19 s each on 8 vCPUs (AMD EPYC).", "CCSD(T) of a molecule or a capped cluster in a triple-zeta basis, with MP2 in a quadruple-zeta one, in the DFT code, 4 runs (21 atoms): 65 to 131 s each on 32 vCPUs (AMD EPYC, Intel Xeon)."]}